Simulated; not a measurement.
{"formula": "C10H18N2O6Zn2", "space_group": "P2_1/c", "property": "band gap under pressure", "method": {"name": "r²SCAN+rVV10, from cells of slightly less and more volume with the shape and atoms relaxed, at 0 K", "program": "dft", "known_error": "In our tests of r²SCAN on nine mostly stiff crystals without moments, the gap's dE/d ln V was on average 1.0 eV from the measured one and its dE/dP 7 meV per GPa, though a soft crystal's error per GPa can be many times that."}, "notes": ["Its molecules, chains or layers are only weakly bound to one another, so the modulus, and any slope per GPa, is rough.", "The remaining notes are on the crystal's structure and ground state.", "The gap in r²SCAN+rVV10 is typically 20 to 30% too narrow, by our tests."], "values": {"gap_slope_with_pressure_meV_per_GPa": 106, "gap_slope_with_log_volume_eV": -2.91, "least_direct_gap_slope_with_log_volume_eV": -2.91, "hydrostatic_bulk_modulus_GPa": 27.5}, "structure": {"cell": {"a": 7.598, "b": 12.971, "c": 6.431, "beta": 108.49}, "sites": [["N", "4e", 0.1577, 0.0624, 0.1281], ["H", "4e", 0.0403, 0.042, 0.3776], ["H", "4e", 0.1079, 0.5749, 0.7776], ["H", "4e", 0.1891, 0.7484, 0.7326], ["H", "4e", 0.2195, 0.5652, 0.4612], ["H", "4e", 0.2322, 0.0569, 0.8393], ["H", "4e", 0.3403, 0.0923, 0.4408], ["H", "4e", 0.4006, 0.5153, 0.8065], ["H", "4e", 0.3742, 0.6139, 0.1739], ["H", "4e", 0.4887, 0.1114, 0.0507], ["Zn", "4e", 0.0645, 0.2136, 0.1007], ["C", "4e", 0.0431, 0.001, 0.2307], ["C", "4e", 0.1534, 0.0108, 0.9212], ["C", "4e", 0.3502, 0.0644, 0.2845], ["C", "4e", 0.4619, 0.2469, 0.2198], ["C", "4e", 0.4866, 0.1308, 0.2156], ["O", "4e", 0.0579, 0.7299, 0.1819], ["O", "4e", 0.3043, 0.2157, 0.7139], ["O", "4e", 0.4033, 0.6969, 0.7728]], "relaxed_in": "r²SCAN+rVV10", "starting_structure": "a measured one from the Crystallography Open Database"}, "ground_state": {"method": "r²SCAN+rVV10", "program": "dft", "energy_above_hull_meV_per_atom": 108, "band_gap_eV": 5.07, "magnetic_order": "none"}, "notes_on_the_results": {"notes": ["With 2% less and more volume (steps of 0.02 in ln V), and the shape and atoms relaxed, the pressure changes by +0.58 and −0.52 GPa, which is a bulk modulus of 27.5 GPa. Each 1% of volume changes a by 0.19%, b by 0.36% and c by 0.48%, and the angles too.", "The r²SCAN+rVV10 gap changes by +55 meV when squeezed and by −61 meV when stretched, so dE/d ln V is −2.91 eV and dE/dP is 106.1 meV per GPa.", "The gap stays direct, so the least direct gap has nearly the same slope."]}, "run_times": {"this_property": ["r²SCAN+rVV10 relaxation in a fixed cell, 9 runs (76 atoms, 90 k-points): from 39 s (1 step) to 2.1 min (7 steps) on 16 vCPUs, summing to 11 min.", "r²SCAN+rVV10 single point with band energies, 3 runs (76 atoms, 20 k-points, bands at 28 k-points): 23 to 33 s each on 16 vCPUs, summing to 80 s.", "Together these used 3.3 vCPU-hours."]}}